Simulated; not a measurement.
{"formula": "PbCm2Br2", "space_group": "P-3m1", "property": "relaxed structure and formation energy", "method": {"name": "r²SCAN+rVV10", "program": "dft", "known_error": "On compounds of Pa to Cm in our tests, with or without rVV10, it missed over 50 measured formation enthalpies by 0.07 to 0.08 eV per atom and 147 volumes by 2.2% on average."}, "notes": ["DFT took every step of the relaxation. No distortion of lower symmetry was looked for, except any that an order of spins or orbitals brings, so the crystal may be unstable against one.", "The values with spin–orbit coupling rest on a further run, with no atom moved and the spins started along c. All the others leave it out. With Pa to Cm we haven't tested the coupling's effect on the formation energy against measurement, and it can differ much between functionals and between programs.", "The hull is built from a list of measured and predicted phases of these elements, in the same method. Most of those were relaxed by a learned potential and then loosely by DFT, which in a few left the potential's cell as it was.", "In our tests the cohesive energies of Th to Cm missed by up to 1 eV per atom.", "Without spin–orbit coupling, which lowers free atoms of Tl, Pb, Bi and Po, the cohesive energy is too high.", "The density takes Cm's mass number as 247.", "Our list of phases has no other structure of this formula, so none was compared.", "Nearly all the compounds of Cm from which the hull is built are copies of like elements' compounds, so a missing competing phase is likelier than usual.", "Curium has no stable isotope, so this crystal is radioactive.", "Its gap is called direct or indirect in the zone of the magnetic cell, which is twice as large as the crystal's primitive cell and folds its bands.", "Its two gaps alone don't show whether spin–orbit coupling has inverted the bands.", "Without spin–orbit coupling, the gap in r²SCAN+rVV10 of a compound of Pb, Bi or Po can be far wider than the real one, as it is in PbTe and Bi₂Te₃.", "With spin–orbit coupling a gap in r²SCAN+rVV10 is usually too narrow, unless the bands are inverted, so it needn't be nearer the real one than the gap without.", "r²SCAN+rVV10 can choose the wrong magnetic order, or give one to a crystal that really has none."], "values": {"formation_energy_eV_per_atom": -1.313, "energy_above_hull_meV_per_atom": 53, "cohesive_energy_eV_per_atom": 4.18, "band_gap_eV": 0.28, "gap_is_direct": true, "least_direct_gap_eV": 0.28, "density_g_per_cm3": 8.68, "volume_Å3_per_atom": 32.95, "magnetic_order": "antiferromagnetic", "kind_of_order_is_decided_in_this_method": true, "net_moment_μB_per_formula_unit": 0.0, "formation_energy_with_spin_orbit_eV_per_atom": -1.303, "band_gap_with_spin_orbit_eV": 0.16, "dimensions_of_bonding": 2, "is_polar": false, "nearest_neighbours_Å": {"Cm–Br": 3.03, "Pb–Cm": 3.11}, "neighbours": {"Pb": "6 Cm at 3.11 Å [octahedron]", "Cm": "3 Br at 3.03 Å and 3 Pb at 3.11 Å", "Br": "3 Cm at 3.03 Å"}, "lowest_mixture_of_other_formulas": [{"formula": "CmBr3", "space_group": "Cmcm", "share_of_atoms": 0.533, "formation_energy_eV_per_atom": -2.057, "structure_is_by_analogy": true}, {"formula": "Cm5Pb3", "space_group": "I4/mcm", "share_of_atoms": 0.267, "formation_energy_eV_per_atom": -0.583, "structure_is_by_analogy": true}, {"formula": "CmPb", "space_group": "P4/mmm", "share_of_atoms": 0.2, "formation_energy_eV_per_atom": -0.568, "structure_is_by_analogy": true}], "energy_above_that_mixture_meV_per_atom": 53}, "structure": {"cell": {"a": 4.417, "c": 9.751}, "sites": [["Pb", "1a", 0, 0, 0], ["Cm", "2d", "1/3", "2/3", 0.1823], ["Br", "2d", "1/3", "2/3", 0.6492]], "relaxed_in": "r²SCAN+rVV10", "before_relaxation": {"source": "a guess, made by putting other elements into another crystal's structure, with its cell estimated from like compounds, by learned potentials and a fit to DFT's volumes", "space_group": "P-3m1", "cell": {"a": 4.396, "c": 10.64}, "sites": [["Pb", "1a", 0, 0, 0], ["Cm", "2d", "1/3", "2/3", 0.1694], ["Br", "2d", "1/3", "2/3", 0.6735]]}}, "notes_on_the_results": {"notes": ["Through its 3 Br, Cm shares corners with 6 Cm (Cm–Br–Cm 93°). That count leaves out Pb.", "The strongest bonds, judged by their lengths, form layers, and the shortest contact between those is Br–Br at 3.87 Å.", "The formation energy is relative to fcc Pb, antiferromagnetic distorted double hcp Cm and solid Br₂."]}, "run_times": {"relaxation_and_ground_state": ["r²SCAN+rVV10 single point, 7 runs (5 atoms, spin-polarised): from 33 s to 67 s (both of those: 243 k-points, light settings) on 4 vCPUs (Intel Xeon), summing to 5.7 min.", "r²SCAN+rVV10 single point, 10 runs (10 atoms, 128 k-points, spin-polarised, light settings): 7 to 33 s each on 16 vCPUs, summing to 3.0 min.", "r²SCAN+rVV10 relaxation, 5 runs (spin-polarised): from 11 s (5 atoms, 243 k-points, 2 steps) to 2.8 min (10 atoms, 288 k-points, 4 steps) on 16 vCPUs, summing to 5.8 min.", "r²SCAN+rVV10 single point with band energies, 4 runs (10 atoms, spin-polarised): from 25 s (40 k-points, bands at 12 k-points) to 67 s (288 k-points, bands at 25 k-points) on 16 vCPUs, summing to 2.8 min.", "r²SCAN+rVV10+SOC single point with band energies, 2 runs (10 atoms, 40 k-points): 3.6 min (bands at 12 k-points) and 7.1 min (with a search for the band edges over many further k-points) on 16 vCPUs.", "Together these used 6.4 vCPU-hours."]}}